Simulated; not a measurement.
{"formula": "TaMoAu", "space_group": "P2_1/m", "property": "orbital make-up of the electronic states", "method": {"name": "r²SCAN, with Löwdin's projections of the states", "program": "our DFT code", "known_error": "In our tests on 61 crystals, our DFT code and VASP agreed within 0.05 eV on a centre and 1 point on a share nine times in ten, but another choice of orbitals often changes a share by 10 to 60% of itself, and typically moves a centre by 0.1 eV, or by 0.3 for an early metal's d and 0.7 for a metal's p."}, "notes": ["Our DFT code projects the states on free atoms' orbitals, made orthogonal by Löwdin's method, and our own script averages over energy, so counts and shares are approximate.", "A shell's centre is the mean energy of the middle 80% of its filled states, over all its element's atoms, and its marks are the means around their 10% and 90% points. Its count includes its share of the bonds, so a formally empty shell has one too.", "Energies are from the Fermi level, and states are counted down to −12 eV, or −17 for Ta 5d and Mo 4d. A shell may have gaps between its marks, so its centre is a mean and needn't be a level. Weight in a distant band can pull a mark far out, and the centre too.", "Densities of states are of both spins, and are converged to about 5%, except beside narrow peaks and in dips. Those at the Fermi level are averaged over about 0.1 eV, so beside a steep edge they take in its tail.", "The rest of the states lies in shells that aren't named, such as most elements' outer s, or in no orbital, as between the atoms. Most metals' empty p shells aren't projected on, so their neighbours' counts and shares take in part of that weight.", "These states are calculated without spin–orbit coupling, which would split Au 5d and Ta 5d."], "values": {"filled_shells": {"Ta 5d": {"electrons_per_atom": 3.9, "centre_eV": -2.79, "lower_mark_eV": -6.2, "upper_mark_eV": -0.5}, "Mo 4d": {"electrons_per_atom": 5.2, "centre_eV": -2.63, "lower_mark_eV": -4.4, "upper_mark_eV": -0.9}, "Au 5d": {"electrons_per_atom": 9.5, "centre_eV": -5.62, "lower_mark_eV": -7.2, "upper_mark_eV": -3.6}}, "states_at_the_fermi_level_per_eV_per_atom": 0.65, "mean_states_per_eV_per_atom_in_ranges_from_the_fermi_level": {"−1.5 to 0 eV": 0.62, "−0.3 to 0 eV": 0.62, "0 to 0.3 eV": 0.66, "0 to 1.5 eV": 0.69}, "shares_at_the_fermi_level_percent": {"Ta 5d": 53, "Mo 4d": 29, "Au 5d": 6, "the rest": 12}, "states_at_the_fermi_level_per_eV_per_atom_of_its_element": {"Ta 5d": 1.03, "Mo 4d": 0.57, "Au 5d": 0.12}}, "structure": {"cell": {"a": 3.308, "b": 3.311, "c": 9.253, "beta": 90.96}, "sites": [["Ta", "2e", 0.2378, 0.25, 0.2486], ["Mo", "2e", 0.2403, 0.25, 0.9175], ["Au", "2e", 0.2541, 0.25, 0.5867]], "relaxed_in": "r²SCAN", "starting_structure": "a calculated one from the Alexandria database"}, "ground_state": {"method": "r²SCAN", "program": "our DFT code", "energy_above_hull_meV_per_atom": 66, "magnetic_order": "none"}, "notes_on_the_results": {"notes": ["Within 1.5 eV of the Fermi level the density of states, per eV and atom and averaged over about 0.1 eV, is highest (0.93) at the upper end of that range. Within 1.5 eV of the Fermi level it is lowest (0.43) at +0.75 eV."]}, "run_times": {"this_property": ["Our DFT code, r²SCAN single point with density of states (6 atoms, 484 k-points, 2,800-point k-mesh for the density of states): 25 s on 16 vCPUs (Intel Xeon)."]}}